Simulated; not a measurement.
{"series": "OCFO*, on the clean faces of conductors", "what_changes": "the face", "about": "These values are gathered from the members' own records, and the series may have further members that aren't given here. A pair of members is compared in the methods that have both. The methods disagree on it if two put it in opposite orders, each by more than any stated margin, and it's otherwise too close to tell if one is within that margin. Signs are counted likewise. A percentage is null where the mean size is within the margin. Agreement between methods doesn't show that they're right.", "quantities": [{"quantity": "the energy of 2 H2O(g) + CH4(g) + HF(g) → OCFO* + 4.5 H2(g), in eV", "methods_and_checks": ["Plane-wave PAW DFT. rev-vdW-DF2 made the structures and vibrations, from starts that learned potentials proposed, and r²SCAN+rVV10, optB88-vdW and RPBE are single points on those structures. optB88-vdW is close kin to rev-vdW-DF2, so their agreement shows little, and RPBE has no dispersion, so it binds large fragments too weakly. A star marks what is adsorbed. Each fragment is alone in its cell on a clean face, where a film that grows is crowded and rough. Energies are electronic, with no zero-point energy unless they say so. Against 9 binding energies of H, O and small molecules on Ru, Rh and Ir, derived from measurements, the mean absolute error was 0.33 eV (29% of the mean size) in rev-vdW-DF2, 0.49 (43%) in r²SCAN+rVV10, 0.33 (29%) in optB88-vdW and 0.29 (25%) in RPBE. In rev-vdW-DF2, all of them were too strong. RPBE's error is mostly that of NH₃ and two alkanes, which it binds too weakly or not at all. In rev-vdW-DF2, 7 differences between them of over 0.2 eV (0.61 on average) were 25% off, and 100% had the right sign. So rev-vdW-DF2 missed our pass mark (0.2 eV and 25%, with differences under 50% off and 85% right in sign). Trends between faces are barely tested. No measured case had a halogen, a precursor or a large ligand, or was on Mo or a compound."], "members": [{"member": "Cu(111)", "rev-vdW-DF2": 1.8, "r²SCAN+rVV10": 1.75, "optB88-vdW": 1.62, "RPBE": 2.69}, {"member": "Ir(100)", "rev-vdW-DF2": 1.52, "r²SCAN+rVV10": 1.55, "optB88-vdW": 1.37, "RPBE": 2.46}], "agreement": {"margin": 0.05, "all methods but RPBE": {"on_each_member's_sign": {"agree": 2, "disagree": 0}, "on_each_pair's_order": {"agree": 1, "disagree": 0}}, "all methods": {"on_each_member's_sign": {"agree": 2, "disagree": 0}, "on_each_pair's_order": {"agree": 1, "disagree": 0}}, "r²SCAN+rVV10 against rev-vdW-DF2": {"on_each_member's_sign": {"agree": 2, "disagree": 0}, "on_each_pair's_order": {"agree": 1, "disagree": 0}, "mean_difference": -0.01, "mean_absolute_difference_as_percent_of_the_mean_size": 2.4, "mean_absolute_difference_in_changes_between_members_as_percent_of_their_mean_size": 28.6}, "optB88-vdW against rev-vdW-DF2": {"on_each_member's_sign": {"agree": 2, "disagree": 0}, "on_each_pair's_order": {"agree": 1, "disagree": 0}, "mean_difference": -0.165, "mean_absolute_difference_as_percent_of_the_mean_size": 9.9, "mean_absolute_difference_in_changes_between_members_as_percent_of_their_mean_size": 10.7}, "RPBE against rev-vdW-DF2": {"on_each_member's_sign": {"agree": 2, "disagree": 0}, "on_each_pair's_order": {"agree": 1, "disagree": 0}, "mean_difference": 0.915, "mean_absolute_difference_as_percent_of_the_mean_size": 55.1, "mean_absolute_difference_in_changes_between_members_as_percent_of_their_mean_size": 17.9}}}]}